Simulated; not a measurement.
{"material": "amorphous Ge₂₁Si₁₉Te₆₀", "family": "selector and phase-change alloys", "design": {"base": "Te", "second": "Si", "second_percent": 19, "third": "Ge", "third_percent": 21, "fourth": null, "fourth_percent": 0}, "nominal_atomic_percent": {"Ge": 21.0, "Si": 19.0, "Te": 60.0}, "method": "One cell of this glass, which learned potentials quenched from the melt and DFT then relaxed. One cell's values scatter about the glass's. The melts were cooled under a load, which was chosen to bring six trial glasses near their measured densities. So fast a quench leaves more disorder than a real glass has, and the composition may really crystallise or unmix. VASP then calculated the cells in r²SCAN+rVV10 at one k-point, without spin. A cell counts as relaxed if no force is over 0.15 eV/Å. A learned potential proposes how the ions follow a strain or a field, and directions in which it slides are pinned. That can leave one cell's modulus a fifth too high. The moduli are Voigt's averages, an upper bound. Neighbours are counted within 0.4 Å of the sum of their covalent radii but not across four-membered rings, and their means are over the atoms. The mean bond length averages each kind of bond's median. The formation energy is from the elements' crystals and molecules, whose runs had their own cutoff and k-meshes, with no correction. The electrons' responses are plain r²SCAN's. The spectrum is of independent electrons on a finer mesh, with the empty bands raised by HSE06's shift. Tauc's line is fitted where α is 100,000 to 400,000 per cm. The index is at 1550 nm, from that spectrum alone. The index leaves out the defects' absorption, below the Tauc gap or under 0.25 eV in r²SCAN. A nearly gapless cell's index can be a fifth from the others'.", "check_against_measurements": {"summary": "Against measurements on chalcogenide films and glasses, this method's mean error, and its root-mean-square error in a change, were: density 3% low and 4% (32 cases, and 1 with no value); Young's modulus 14% low and 20% (32 cases); index 7% high and 11% (18 cases); dielectric constant κ 4% high and 24% (8 cases, and 2 with no value); Tauc gap 22% low and 29% (27 cases). Over amorphous materials of all sorts, they were 1% high and 2% for 50 bond lengths, and 1% high and 13% for 53 coordination numbers. Between like materials the Tauc gap did no better than predicting no change. There were too few cases to judge dielectric constant κ. No formation energy or thermal conductivity was compared.", "properties": {"density": {"bar": "met", "least_change_taken_as_resolved": "10%"}, "Young's modulus": {"bar": "missed, with an error in a change of 20%, against a bar of 13% and 44% for predicting no change", "least_change_taken_as_resolved": "22%"}, "refractive index": {"bar": "missed, with an error in a change of 11%, against a bar of 3.5% and 22% for predicting no change", "least_change_taken_as_resolved": "13%"}, "mean bond length": {"bar": "missed, with an error in a change of 2.7% among films, against a bar of 2% and 22% for predicting no change", "least_change_taken_as_resolved": "4%"}, "mean coordination number": {"bar": "missed, with an error in a change of 13% (15% among films), against a bar of 10% and 69% for predicting no change", "least_change_taken_as_resolved": "17%"}}, "failed": {"Tauc gap, between like materials": "an error in a change of 29%, against a bar of 9% and 24% for predicting no change"}}, "atoms_in_the_cell": {"Ge": 21, "Si": 19, "Te": 60}, "density_g_per_cm3": 4.828, "youngs_modulus_gpa": 23.94, "mean_coordination": 2.76, "mean_bond_length_angstrom": 2.604, "formation_energy_ev_per_atom": 0.037, "bulk_modulus_gpa": 18.025, "shear_modulus_gpa": 9.362, "failures": [], "structure_from_the_learned_potential": {"cubic_cell_side_angstrom": 14.903, "positions_angstrom": {"Ge": [[5.165, 13.761, 7.081], [2.254, 10.327, 3.46], [12.965, 1.718, 7.078], [8.969, 13.626, 12.165], [10.951, 10.546, 0.872], [8.65, 6.67, 6.542], [3.262, 14.171, 1.878], [9.561, 11.749, 9.886], [10.526, 4.247, 11.58], [12.596, 5.99, 1.557], [12.346, 6.733, 14.08], [12.319, 10.459, 13.592], [14.739, 4.964, 2.222], [1.975, 10.082, 9.972], [0.036, 8.392, 5.503], [5.92, 1.166, 10.411], [14.714, 10.781, 4.271], [4.38, 11.336, 4.339], [9.654, 1.951, 10.99], [14.278, 10.509, 9.766], [9.202, 12.331, 5.788]], "Si": [[5.614, 3.678, 1.983], [0.079, 6.772, 9.14], [10.017, 7.414, 13.865], [7.975, 10.312, 6.374], [5.352, 6.921, 11.891], [2.094, 0.729, 10.681], [11.981, 13.623, 0.535], [2.4, 4.487, 10.734], [12.111, 13.57, 2.898], [12.172, 2.115, 1.955], [8.486, 14.715, 7.974], [7.744, 4.633, 4.001], [7.673, 6.732, 11.729], [2.379, 1.483, 8.443], [5.235, 11.872, 0.789], [14.403, 4.605, 8.413], [0.548, 13.361, 8.363], [4.25, 9.72, 12.691], [2.704, 2.86, 0.894]], "Te": [[4.165, 7.511, 14.014], [13.295, 2.709, 9.589], [7.775, 1.268, 12.667], [1.363, 4.895, 0.162], [12.856, 4.559, 12.726], [10.764, 4.168, 1.537], [9.17, 8.524, 0.995], [7.618, 14.477, 5.573], [8.474, 8.62, 4.648], [1.54, 0.674, 0.441], [8.966, 9.474, 8.525], [10.896, 0.749, 3.659], [5.632, 14.343, 0.779], [4.997, 8.931, 10.377], [13.792, 11.698, 7.463], [2.131, 11.022, 12.474], [12.351, 1.061, 14.59], [6.601, 6.0, 2.167], [7.519, 2.338, 2.912], [10.616, 13.311, 7.846], [2.626, 11.628, 1.059], [10.073, 5.136, 4.811], [4.068, 14.592, 11.744], [6.787, 13.582, 9.464], [7.675, 5.486, 9.557], [11.943, 7.659, 3.484], [6.497, 5.02, 6.105], [9.63, 12.86, 14.825], [12.105, 11.499, 11.077], [2.051, 4.043, 8.204], [5.461, 10.61, 6.679], [12.95, 8.22, 9.446], [6.259, 10.581, 2.671], [14.034, 8.508, 13.241], [11.233, 14.825, 11.219], [13.926, 12.331, 14.461], [8.731, 5.156, 13.483], [13.68, 4.175, 6.078], [3.645, 13.867, 4.533], [4.916, 4.578, 10.923], [12.536, 7.931, 6.482], [8.921, 2.217, 8.46], [9.229, 8.706, 11.824], [14.508, 13.568, 3.555], [3.499, 3.064, 3.286], [4.674, 1.615, 7.489], [13.763, 9.41, 2.12], [10.757, 11.586, 3.778], [2.746, 12.183, 8.283], [0.677, 0.493, 6.785], [10.428, 5.63, 9.376], [3.006, 7.828, 3.015], [1.697, 7.805, 7.529], [1.386, 2.693, 12.143], [6.201, 11.106, 13.492], [1.358, 6.689, 11.326], [0.05, 14.133, 10.717], [14.334, 2.577, 3.16], [1.118, 6.117, 4.277], [4.875, 3.152, 14.539]]}}, "structure_relaxed_by_dft": {"cubic_cell_side_angstrom": 14.95, "positions_angstrom": {"Ge": [[5.107, 13.6, 7.183], [2.406, 10.202, 3.554], [13.062, 1.704, 7.142], [8.886, 13.684, 12.143], [10.859, 10.488, 0.897], [8.96, 6.417, 6.427], [2.926, 14.61, 2.045], [9.631, 11.794, 9.93], [10.619, 4.398, 11.356], [12.649, 6.048, 1.509], [12.413, 6.798, 14.075], [12.269, 10.487, 13.653], [14.796, 5.013, 2.172], [1.957, 10.048, 10.15], [0.089, 8.36, 5.446], [6.008, 1.189, 10.536], [0.037, 10.768, 4.408], [4.474, 11.254, 4.502], [9.705, 2.038, 11.028], [14.292, 10.495, 9.826], [9.215, 12.35, 5.81]], "Si": [[5.573, 3.464, 1.797], [14.941, 6.823, 9.156], [10.064, 7.433, 13.929], [8.051, 10.296, 6.41], [5.411, 7.064, 11.952], [2.163, 0.842, 10.752], [11.912, 13.652, 0.685], [2.427, 4.669, 10.672], [12.158, 13.65, 3.049], [12.12, 2.126, 1.981], [8.449, 14.76, 8.058], [7.831, 4.473, 3.846], [7.729, 6.812, 11.699], [2.437, 1.541, 8.489], [5.151, 12.083, 0.96], [14.471, 4.616, 8.433], [0.622, 13.413, 8.484], [4.236, 9.9, 12.852], [2.539, 2.745, 0.542]], "Te": [[4.223, 7.626, 14.076], [13.358, 2.756, 9.658], [7.907, 1.304, 12.801], [1.388, 4.991, 0.117], [12.897, 4.664, 12.624], [10.832, 4.197, 1.306], [9.005, 8.474, 0.953], [7.566, 14.464, 5.671], [8.479, 8.513, 4.736], [1.314, 0.679, 14.897], [9.271, 9.548, 8.458], [10.95, 0.803, 3.817], [5.415, 14.551, 0.928], [5.069, 9.138, 10.544], [13.822, 11.843, 7.602], [2.062, 11.119, 12.63], [12.083, 1.021, 14.695], [6.521, 5.801, 2.085], [7.521, 2.178, 2.747], [10.606, 13.407, 7.885], [2.632, 11.637, 1.253], [10.209, 5.045, 4.497], [4.092, 14.711, 11.844], [6.988, 13.631, 9.775], [7.61, 5.666, 9.474], [11.916, 7.832, 3.396], [6.76, 4.881, 6.077], [9.616, 12.791, 0.069], [12.202, 11.599, 11.149], [2.109, 4.113, 8.168], [5.546, 10.49, 6.835], [12.889, 8.233, 9.413], [6.382, 10.8, 2.757], [14.125, 8.637, 13.395], [11.196, 14.857, 11.145], [13.844, 12.364, 14.64], [8.846, 5.186, 13.364], [13.736, 4.154, 6.106], [3.657, 13.689, 4.872], [4.932, 4.753, 10.914], [12.559, 7.898, 6.285], [8.809, 2.232, 8.503], [9.367, 8.713, 11.859], [14.543, 13.606, 3.72], [3.414, 2.613, 2.954], [4.769, 1.485, 7.654], [14.045, 9.384, 2.287], [10.877, 11.58, 3.898], [2.755, 12.112, 8.434], [0.766, 0.484, 6.848], [10.336, 5.686, 8.968], [3.177, 7.666, 3.076], [1.644, 7.889, 7.587], [1.406, 2.879, 12.092], [6.137, 11.328, 13.678], [1.315, 6.832, 11.332], [0.108, 14.289, 10.8], [14.342, 2.617, 3.053], [1.261, 6.044, 4.24], [4.805, 3.157, 14.376]]}}, "run_times": ["melt and quench on a learned NEP in LAMMPS, and an anneal on PET-MAD-S 1.6, 6 runs (100 atoms): 782 to 1,373 s each on 4 vCPUs (AMD EPYC, Intel Xeon).", "r²SCAN+rVV10 relaxation in VASP, 6 runs (100 atoms): 606 to 1,605 s each on 16 vCPUs (AMD EPYC, Intel Xeon).", "r²SCAN response to a field in VASP, with no result: 95 s on 16 vCPUs (AMD EPYC).", "r²SCAN+rVV10 elastic constants in VASP, 6 runs (100 atoms): 900 to 1,460 s each on 16 vCPUs (AMD EPYC).", "HSE06 levels in VASP, 4 runs (100 atoms): 142 to 228 s each on 16 vCPUs (AMD EPYC).", "r²SCAN optical spectrum in VASP, 4 runs (100 atoms): 559 to 909 s each on 16 vCPUs (AMD EPYC).", "r²SCAN response to a field in VASP, 3 runs (100 atoms): 1,822 to 5,037 s each on 16 vCPUs (AMD EPYC, Intel Xeon).", "r²SCAN+rVV10 force constants in VASP, 3 runs (100 atoms): 587 to 837 s each on 16 vCPUs (AMD EPYC, Intel Xeon)."]}